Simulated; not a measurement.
{"material": "amorphous SiO₂/largely crystalline HfO₂ with an oxide layer of Zr, at 10.9×10¹⁴ cations/cm²", "family": "thinner and thicker dipole layers between amorphous silica and largely crystalline hafnia", "design": {"dopant": "Zr", "codopant": null, "share": 50, "cations": 12}, "added_cations_1e14_per_cm2": {"Zr": 10.88}, "method": "Learned potentials made this structure. NEP89 quenched the two films, and PET-MAD relaxed them, and then, with every mass set to 25 u, melted the middle of the stack at 5000 K, held it at 3200 K for 4.5 ps, cooled it to 1400 K in 9 ps and then to 100 K, and relaxed it. r²SCAN at 500 eV (PAW, Γ point, dipole correction) then relaxed it for up to 12 steps, towards 0.12 eV/Å. Atoms tagged 0 stayed where the potentials put them, and those tagged 2 moved as one body. The undoped stacks' and crystalline oxides' values were calculated beforehand in the DFT code, with the same PAW files. A threshold shift is the vacuum step of a blank, which is the same stack with a layer of HfO₂, less this stack's. The blank's layer has as many cations as this one. What HSE06 adds to the blank is taken from a blank with eight. No cell was tested for whether bonds still join the silica to the hafnia.", "check_against_measurements": "At this dose the method failed its check. With La, Al and Y, mean shifts from the blank were 0.37 V off, where predicting no shift gives 0.29, though the three came out in the measured order. From the stack with no layer, which wasn't the check's zero, they were 0.20 V off. The measured values were interpolated or scaled from other doses, and the other elements and quantities are unchecked at this one. No measured shift was compared for Zr.", "limits": "There is no silicon channel, gate metal or fixed charge, and the layer was put at the interface by hand. The potentials have no explicit long-range electrostatics. PET-MAD's energies favour large dipoles more than r²SCAN's do, so it probably exaggerates differences between layers. The slab's free faces can set its gap. The melt's height is fixed by an assumed volume for each oxide, which the added thickness mostly repeats.", "note": "This is one small glass. Its step scatters from glass to glass by 0.6 to 1.2 V, depending on the layer, so only the mean of many is a prediction. A state's shares are as the DFT code divides it among the atoms, and another division would give other shares.", "zero_of_the_shifts": "The blank only adds HfO₂ to HfO₂, which should shift nothing, yet its vacuum step lies 0.41 ± 0.05 V from that of the stack with no layer, for an unknown cause. So the zero of these shifts is unsure by about that much, and those from the blank were mostly more negative than the measured ones. This layer's mean shift is negative from the blank and positive from the stack with no layer, so the calculation doesn't show which way it moves a threshold.", "threshold_shift_of_all_cells_V": {"mean": -0.118, "standard_error": 0.066, "cells": 128, "mean_from_the_stack_with_no_layer": 0.292}, "r2SCAN": {"vacuum_step_hafnia_less_silica_eV": -1.825, "slab_gap_eV": 4.132, "highest_filled_state_shares": {"O": 0.95, "Si": 0.0, "Hf": 0.02, "Zr": 0.03}, "lowest_empty_state_shares": {"O": 0.34, "Si": 0.0, "Hf": 0.17, "Zr": 0.48}, "threshold_shift_V": 0.169, "largest_force_left_eV_per_angstrom": 0.498, "dopants": {"Zr": {"effective_coordination_number": 5.21, "oxygen_bond_angstrom": 2.082, "share_of_its_oxygens_on_Si": 0.49, "share_of_its_oxygens_on_Hf": 0.47}}, "Si_O_Si_bridges": 37, "oxygens_on_one_Si": 22, "O_O_bonds": 0}, "structure_from_the_learned_potentials": {"cell_angstrom": [10.5, 10.5, 30.0], "elements": "O Si O O Si O O O O O O O Si Si O O Si Si O O Si O O O O O O Si Si O Si Si O Si Si Si O Si O O O Si Si O O O O O Si Si O O Si Si O O O O O O Si O O O O Si O O O O Si O O O O Hf O O Hf O O O O O O O Hf O O O O O O Hf O O O O Hf O O O Hf Hf O O Hf Hf O O O O O O O O Hf O Hf O Hf Hf O Hf O Hf O Hf O Hf Hf O Hf O O Hf O Hf Hf O O Hf O Hf Zr Zr Zr O O O O Zr O O Zr O O O O O O O O Zr Zr Zr O O O O O O Zr O Zr O O Zr Zr O", "tags": "111010100010011100000100100111111011000101011111000100100001010010110010122222112211112221212122112212111122211111121222122221212111212122211211111111111111111111111111111111111111", "positions_angstrom": [[2.016, 5.484, 9.343], [3.422, 7.508, 14.22], [10.166, 1.54, 10.868], [10.174, 3.996, 5.023], [5.986, 1.888, 11.638], [6.128, 1.006, 5.501], [5.68, 1.612, 10.044], [4.032, 7.667, 8.124], [0.287, 7.834, 7.339], [8.171, 8.088, 7.689], [5.675, 4.26, 17.358], [9.475, 1.37, 5.414], [5.433, 10.312, 6.396], [3.094, 4.278, 9.304], [9.675, 8.596, 9.72], [8.44, 10.134, 11.392], [9.619, 8.668, 8.089], [2.504, 10.096, 6.657], [2.319, 4.42, 5.402], [2.261, 8.677, 5.855], [0.765, 8.012, 5.795], [6.919, 6.79, 9.792], [1.303, 0.606, 6.284], [10.314, 9.224, 5.184], [0.148, 6.386, 10.93], [5.412, 8.695, 6.078], [7.575, 3.194, 5.325], [1.729, 6.516, 10.527], [5.973, 9.522, 16.966], [4.375, 4.653, 10.233], [7.34, 6.398, 11.31], [8.634, 1.119, 10.804], [10.099, 4.119, 9.651], [4.936, 7.294, 6.82], [6.771, 5.473, 17.242], [9.959, 4.918, 11.06], [6.409, 2.52, 7.628], [6.594, 1.3, 8.689], [6.242, 6.45, 7.268], [2.388, 2.957, 9.932], [8.523, 5.543, 8.247], [9.253, 8.746, 11.304], [10.264, 0.127, 6.068], [8.089, 1.17, 9.266], [0.325, 4.115, 12.175], [4.86, 8.256, 13.858], [8.39, 5.152, 11.379], [8.089, 7.722, 11.892], [9.132, 2.937, 5.732], [0.816, 5.0, 5.656], [6.099, 10.469, 7.878], [2.002, 7.982, 9.942], [6.217, 2.586, 6.002], [9.75, 4.507, 8.121], [2.652, 6.068, 11.754], [9.269, 3.171, 7.336], [0.504, 5.069, 7.254], [4.152, 6.164, 5.944], [0.719, 6.55, 5.091], [4.187, 9.166, 10.399], [3.755, 4.588, 6.174], [6.122, 6.141, 12.345], [2.544, 9.824, 8.249], [3.454, 4.271, 7.738], [3.592, 5.903, 14.105], [7.463, 6.754, 8.26], [5.39, 3.179, 12.442], [7.61, 1.984, 11.743], [3.888, 0.28, 6.254], [4.923, 3.544, 5.676], [3.249, 8.668, 9.167], [9.679, 10.195, 7.531], [1.41, 0.677, 21.163], [2.825, 2.465, 22.957], [0.099, 2.457, 23.151], [4.229, 7.706, 23.447], [2.857, 0.708, 24.908], [8.108, 0.709, 24.908], [0.072, 4.221, 19.663], [3.986, 0.928, 21.139], [0.093, 5.953, 23.156], [8.103, 4.208, 24.922], [1.237, 2.355, 19.315], [6.712, 4.266, 20.902], [3.365, 0.383, 14.626], [1.219, 5.969, 19.464], [9.476, 4.204, 23.447], [2.853, 4.205, 24.917], [0.418, 0.702, 24.966], [3.432, 0.934, 17.66], [2.816, 5.951, 22.96], [6.47, 8.702, 18.286], [8.066, 5.951, 22.961], [7.956, 5.942, 20.798], [8.075, 2.467, 22.961], [0.099, 9.452, 23.148], [9.168, 0.695, 21.313], [3.979, 7.698, 21.306], [1.566, 2.456, 24.539], [8.105, 7.704, 24.912], [1.478, 7.809, 21.009], [5.664, 7.711, 24.977], [0.425, 8.142, 14.217], [0.008, 0.657, 19.702], [0.841, 2.04, 13.591], [9.194, 4.179, 21.299], [4.229, 4.208, 23.446], [6.817, 2.459, 24.544], [5.345, 9.456, 23.155], [4.001, 4.207, 21.282], [9.206, 2.386, 19.35], [0.779, 4.243, 17.666], [4.034, 6.003, 19.333], [1.45, 4.192, 21.156], [4.167, 9.488, 19.482], [0.414, 7.705, 24.972], [5.238, 4.298, 19.52], [5.669, 0.708, 24.969], [9.481, 7.702, 23.444], [5.662, 4.208, 24.976], [7.916, 9.423, 20.833], [4.234, 0.71, 23.443], [2.853, 7.704, 24.914], [6.813, 5.957, 24.547], [5.35, 2.46, 23.154], [7.783, 2.391, 20.741], [5.342, 5.959, 23.16], [2.592, 9.467, 20.818], [2.823, 9.455, 22.958], [2.61, 6.015, 20.878], [0.059, 7.695, 19.384], [8.936, 7.617, 14.596], [1.565, 9.452, 24.539], [1.268, 9.536, 19.147], [8.075, 9.455, 22.96], [2.579, 2.505, 20.909], [0.411, 4.203, 24.973], [9.486, 0.704, 23.442], [6.815, 9.456, 24.541], [6.367, 2.533, 19.108], [9.242, 7.651, 21.231], [1.561, 5.952, 24.543], [9.253, 5.83, 19.313], [4.917, 0.933, 19.221], [10.349, 1.465, 15.206], [5.207, 7.709, 19.526], [3.769, 9.711, 12.27], [6.13, 0.599, 17.477], [2.491, 0.573, 11.838], [9.24, 9.494, 19.347], [10.452, 7.212, 17.405], [1.409, 2.193, 11.508], [1.081, 1.224, 16.799], [0.648, 6.028, 14.76], [2.621, 10.014, 16.222], [8.495, 1.7, 15.961], [4.424, 9.163, 16.719], [10.471, 3.597, 15.361], [6.711, 7.709, 20.864], [2.945, 3.43, 12.852], [8.166, 4.69, 16.895], [2.456, 8.033, 15.477], [0.532, 9.904, 15.137], [1.387, 4.187, 14.067], [6.979, 7.714, 14.528], [4.157, 2.162, 14.066], [2.812, 3.192, 15.497], [10.422, 8.729, 12.4], [6.875, 9.307, 15.645], [6.602, 5.983, 18.846], [3.769, 2.845, 19.147], [5.226, 0.739, 12.576], [4.331, 5.036, 12.177], [2.451, 8.3, 13.101], [6.892, 2.423, 16.786], [6.499, 6.547, 16.073], [5.681, 2.43, 15.281], [10.134, 5.474, 16.514], [2.311, 2.676, 17.403], [6.677, 0.494, 20.518]]}, "structure_after_r2SCAN": {"cell_angstrom": [10.5, 10.5, 30.0], "elements": "O Si O O Si O O O O O O O Si Si O O Si Si O O Si O O O O O O Si Si O Si Si O Si Si Si O Si O O O Si Si O O O O O Si Si O O Si Si O O O O O O Si O O O O Si O O O O Si O O O O Hf O O Hf O O O O O O O Hf O O O O O O Hf O O O O Hf O O O Hf Hf O O Hf Hf O O O O O O O O Hf O Hf O Hf Hf O Hf O Hf O Hf O Hf Hf O Hf O O Hf O Hf Hf O O Hf O Hf Zr Zr Zr O O O O Zr O O Zr O O O O O O O O Zr Zr Zr O O O O O O Zr O Zr O O Zr Zr O", "tags": "111010100010011100000100100111111011000101011111000100100001010010110010122222112211112221212122112212111122211111121222122221212111212122211211111111111111111111111111111111111111", "positions_angstrom": [[2.019, 5.591, 9.335], [3.717, 7.659, 14.104], [10.275, 1.458, 10.721], [10.174, 3.996, 5.023], [6.148, 2.006, 11.548], [6.128, 1.006, 5.501], [5.717, 1.688, 10.01], [4.032, 7.667, 8.124], [0.287, 7.834, 7.339], [8.171, 8.088, 7.689], [5.734, 4.734, 16.763], [9.475, 1.37, 5.414], [5.433, 10.312, 6.396], [3.126, 4.414, 9.279], [9.738, 8.646, 9.727], [8.493, 10.175, 11.409], [9.619, 8.668, 8.089], [2.504, 10.096, 6.657], [2.319, 4.42, 5.402], [2.261, 8.677, 5.855], [0.765, 8.012, 5.795], [6.961, 6.877, 9.791], [1.303, 0.606, 6.284], [10.314, 9.224, 5.184], [0.117, 6.45, 10.865], [5.412, 8.695, 6.078], [7.575, 3.194, 5.325], [1.732, 6.55, 10.579], [6.552, 9.933, 16.604], [4.413, 4.946, 10.13], [7.43, 6.457, 11.27], [8.726, 1.118, 10.71], [10.118, 4.1, 9.623], [4.936, 7.294, 6.82], [6.879, 5.857, 16.586], [9.981, 4.955, 10.984], [6.409, 2.52, 7.628], [6.594, 1.3, 8.689], [6.242, 6.45, 7.268], [2.497, 3.054, 9.857], [8.523, 5.543, 8.247], [9.394, 8.831, 11.314], [10.264, 0.127, 6.068], [8.103, 1.114, 9.214], [0.375, 4.113, 12.016], [5.084, 8.465, 13.617], [8.421, 5.182, 11.336], [8.21, 7.775, 11.89], [9.132, 2.937, 5.732], [0.816, 5.0, 5.656], [6.099, 10.469, 7.878], [2.135, 8.022, 10.085], [6.217, 2.586, 6.002], [9.75, 4.507, 8.121], [2.47, 5.927, 11.877], [9.269, 3.171, 7.336], [0.504, 5.069, 7.254], [4.152, 6.164, 5.944], [0.719, 6.55, 5.091], [4.324, 9.237, 10.31], [3.755, 4.588, 6.174], [6.233, 6.273, 12.311], [2.544, 9.824, 8.249], [3.454, 4.271, 7.738], [3.882, 6.063, 13.939], [7.463, 6.754, 8.26], [5.56, 3.342, 12.236], [7.769, 2.086, 11.616], [3.888, 0.28, 6.254], [4.923, 3.544, 5.676], [3.3, 8.697, 9.168], [9.679, 10.195, 7.531], [1.763, 1.172, 20.245], [3.162, 3.066, 22.213], [0.436, 3.058, 22.408], [4.566, 8.307, 22.703], [3.194, 1.309, 24.164], [8.446, 1.31, 24.164], [0.423, 4.864, 18.999], [4.325, 1.577, 20.509], [0.43, 6.554, 22.412], [8.44, 4.808, 24.179], [1.504, 3.087, 18.822], [7.063, 4.844, 20.194], [3.661, 0.458, 14.506], [1.549, 6.567, 18.707], [9.813, 4.804, 22.704], [3.19, 4.806, 24.174], [0.755, 1.303, 24.223], [3.667, 1.357, 17.184], [3.153, 6.552, 22.216], [7.246, 9.371, 18.003], [8.403, 6.552, 22.218], [8.284, 6.535, 20.007], [8.413, 3.068, 22.218], [0.436, 10.052, 22.404], [9.507, 1.283, 20.531], [4.293, 8.254, 20.576], [1.904, 3.057, 23.796], [8.443, 8.305, 24.169], [1.769, 8.417, 20.254], [6.001, 8.312, 24.233], [0.701, 8.381, 14.32], [0.332, 1.303, 18.818], [1.127, 2.152, 13.388], [9.544, 4.822, 20.556], [4.566, 4.808, 22.703], [7.155, 3.06, 23.8], [5.682, 10.057, 22.411], [4.327, 4.79, 20.586], [9.498, 2.963, 18.581], [1.068, 4.753, 17.016], [4.354, 6.581, 18.654], [1.802, 4.872, 20.513], [4.63, 10.108, 19.005], [0.751, 8.306, 24.228], [5.533, 4.875, 18.885], [6.006, 1.308, 24.226], [9.818, 8.303, 22.7], [5.999, 4.808, 24.232], [8.247, 9.937, 19.933], [4.572, 1.31, 22.699], [3.191, 8.305, 24.171], [7.15, 6.558, 23.803], [5.687, 3.061, 22.41], [8.133, 2.929, 20.024], [5.679, 6.56, 22.417], [2.932, 10.009, 20.108], [3.16, 10.056, 22.215], [2.921, 6.639, 20.153], [0.439, 8.268, 18.494], [9.14, 7.472, 14.527], [1.902, 10.053, 23.796], [1.852, 9.887, 18.137], [8.412, 10.056, 22.216], [2.905, 3.13, 20.251], [0.748, 4.804, 24.23], [9.823, 1.305, 22.698], [7.153, 10.057, 23.798], [6.681, 3.096, 18.435], [9.569, 8.21, 20.382], [1.899, 6.552, 23.8], [9.551, 6.374, 18.385], [5.25, 1.52, 18.639], [10.573, 1.803, 14.972], [5.524, 8.292, 18.774], [3.968, 9.823, 12.184], [6.429, 1.035, 16.925], [2.713, 0.704, 11.752], [9.76, 10.092, 18.56], [10.847, 7.798, 16.506], [1.5, 2.209, 11.344], [0.988, 1.802, 16.781], [1.026, 6.33, 14.394], [2.928, 10.122, 16.179], [8.643, 1.973, 15.382], [5.074, 9.208, 16.742], [10.551, 3.99, 14.859], [7.011, 8.21, 20.196], [3.124, 3.53, 12.554], [8.208, 4.969, 16.22], [2.96, 8.188, 15.473], [1.003, 10.226, 15.12], [1.627, 4.521, 13.655], [7.287, 8.032, 14.064], [4.244, 2.246, 13.807], [2.906, 3.435, 15.063], [10.497, 8.865, 12.476], [7.314, 9.653, 15.213], [6.892, 6.5, 18.134], [4.065, 3.399, 18.503], [5.432, 0.855, 12.486], [4.463, 5.135, 12.079], [2.628, 8.428, 13.082], [7.152, 2.909, 16.219], [6.544, 6.932, 15.476], [5.779, 2.8, 14.89], [10.197, 5.838, 15.918], [2.553, 3.155, 16.957], [7.033, 1.094, 19.857]]}, "run_times": ["melt and quench of 2 cells with the learned potential PET-MAD, 64 runs (180 atoms): 3,702 to 5,894 s each on 4 vCPUs (AMD EPYC, Intel Xeon).", "r²SCAN relaxation, 128 runs (180 atoms): 91 to 1,520 s each on 16 vCPUs (AMD EPYC, Intel Xeon).", "HSE06 single point, 4 runs (180 atoms): 464 to 622 s each on 16 vCPUs (AMD EPYC)."]}